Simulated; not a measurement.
{"formula": "Co2In2Ga", "space_group": "Immm", "property": "orbital make-up of the electronic states", "method": {"name": "r²SCAN, with Löwdin's projections of the states", "program": "our DFT code", "known_error": "In our tests on 61 crystals, our DFT code and VASP agreed within 0.05 eV on a centre and 1 point on a share nine times in ten, but another choice of orbitals often changes a share by 10 to 60% of itself, and typically moves a centre by 0.1 eV, or by 0.3 for an early metal's d and 0.7 for a metal's p."}, "notes": ["Our DFT code projects the states on free atoms' orbitals, made orthogonal by Löwdin's method, and our own script averages over energy, so counts and shares are approximate.", "A shell's centre is the mean energy of the middle 80% of its filled states, over all its element's atoms, and its marks are the means around their 10% and 90% points. Its count includes its share of the bonds, so a formally empty shell has one too.", "Energies are from the Fermi level, and states are counted down to −12 eV, or −17 for In 5s, In 5p, Ga 4s and Ga 4p. A shell may have gaps between its marks, so its centre is a mean and needn't be a level. Weight in a distant band can pull a mark far out, and the centre too.", "Densities of states are of both spins, and are converged to about 5%, except beside narrow peaks and in dips. Those at the Fermi level are averaged over about 0.1 eV, so beside a steep edge they take in its tail.", "The rest of the states lies in shells that aren't named, such as most elements' outer s, or in no orbital, as between the atoms. Most metals' empty p shells aren't projected on, so their neighbours' counts and shares take in part of that weight.", "These states are calculated without spin–orbit coupling, which would split In 5p.", "The remaining notes are on the crystal's structure and ground state.", "r²SCAN puts the magnetic metals Cr, Fe and Co too low in energy beside many of their compounds, so one that has been made can seem unstable, most of all where that element is among its competing phases.", "r²SCAN can give a metal moments that are too large, or that the real one lacks, and can choose the wrong order."], "structure": {"cell": {"a": 3.977, "b": 5.003, "c": 8.108}, "sites": [["Co", "4g", 0, 0.2627, 0], ["In", "4i", 0, 0, 0.3025], ["Ga", "2b", 0, 0.5, 0.5]], "relaxed_in": "r²SCAN", "starting_structure": "a calculated one from the Alexandria database"}, "values": {"filled_shells": {"Co 3d": {"electrons_per_atom": 7.9, "centre_eV": -2.15, "lower_mark_eV": -3.8, "upper_mark_eV": -0.9}, "In 5s": {"electrons_per_atom": 1.1, "centre_eV": -5.63, "lower_mark_eV": -9.4, "upper_mark_eV": -2.0}, "In 5p": {"electrons_per_atom": 2.1, "centre_eV": -3.77, "lower_mark_eV": -8.6, "upper_mark_eV": -0.9}, "Ga 4s": {"electrons_per_atom": 1.2, "centre_eV": -6.5, "lower_mark_eV": -9.9, "upper_mark_eV": -1.9}, "Ga 4p": {"electrons_per_atom": 2.2, "centre_eV": -4.21, "lower_mark_eV": -8.0, "upper_mark_eV": -1.1}}, "states_at_the_fermi_level_per_eV_per_atom": 0.34, "mean_states_per_eV_per_atom_in_ranges_from_the_fermi_level": {"−1.5 to 0 eV": 0.83, "−0.3 to 0 eV": 0.32, "0 to 0.3 eV": 0.41, "0 to 1.5 eV": 0.52}, "shares_at_the_fermi_level_percent": {"Co 3d": 58, "In 5p": 21, "Ga 4p": 9, "In 5s": 4, "Ga 4s": 3, "the rest": 5}, "states_at_the_fermi_level_per_eV_per_atom_of_its_element": {"Co 3d": 0.49, "In 5s": 0.036, "In 5p": 0.18, "Ga 4s": 0.043, "Ga 4p": 0.16}}, "ground_state": {"method": "r²SCAN", "program": "our DFT code", "energy_above_hull_meV_per_atom": 69, "magnetic_order": "ferromagnetic"}, "notes_on_the_results": {"notes": ["Within 1.5 eV of the Fermi level the density of states, per eV and atom and averaged over about 0.1 eV, is highest (1.40) at −1.15 eV. Within 1.5 eV of the Fermi level it is lowest (0.31) at −0.10 eV."]}, "run_times": {"this_property": ["Our DFT code, r²SCAN single point with density of states (5 atoms, 10×10×10 k-mesh, 18×18×18 k-mesh for the density of states, spin-polarised): 41 s on 16 vCPUs (AMD EPYC)."]}}